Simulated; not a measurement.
{"formula": "ScInSnCl6", "space_group": "P312", "property": "effective masses", "method": {"name": "r²SCAN+rVV10 without spin–orbit coupling or phonons, as the bare bands' conductivity masses, averaged over each edge's carriers at 300 K", "program": "The DFT code and BoltzTraP2 26.3.1"}, "notes": ["A carrier's mass is the harmonic mean over directions.", "The distance to the next band is the least at one k-point, among the states within 0.1 eV of the edge.", "Spin–orbit coupling on its heavy atoms can change the masses markedly.", "Coordinates of k are in the reciprocal axes of the conventional cell.", "The remaining notes are on the crystal's structure and ground state.", "The gap of a halide in r²SCAN+rVV10 is typically 25 to 35% too narrow, by our tests."], "caution": "Some of these results are doubtful; see the notes after them.", "structure": {"cell": {"a": 7.017, "c": 6.353}, "sites": [["Sc", "1a", 0, 0, 0], ["In", "1d", "1/3", "2/3", 0.5], ["Sn", "1e", "2/3", "1/3", 0], ["Cl", "6l", 0.2987, 0.0193, 0.229]], "relaxed_in": "r²SCAN+rVV10", "starting_structure": "a calculated one from the Alexandria database"}, "values": {"electron_mass_mₑ": 6.1, "electron_masses_by_direction_mₑ": {"in the ab plane": 11, "along c": 3.2}, "electron_density_of_states_mass_mₑ": 12, "effective_density_of_conduction_states_at_300_K_per_cm3": 1e+21, "conduction_bottom_at": "near k = (0.39, −0.17, 0.43)", "distance_to_the_next_conduction_band_eV": 0.0, "hole_mass_mₑ": 1.6, "hole_masses_by_direction_mₑ": {"in the ab plane": 1.2, "along c": 4.0}, "hole_density_of_states_mass_mₑ": 1.8, "effective_density_of_valence_states_at_300_K_per_cm3": 6.2e+19, "valence_top_at": "Γ", "distance_to_the_next_valence_band_eV": 0.85}, "ground_state": {"method": "r²SCAN+rVV10", "program": "dft", "energy_above_hull_meV_per_atom": 57, "magnetic_order": "none"}, "notes_on_the_results": {"on_the_method": {"known_error": "We have no test on bands as narrow as its electrons', whose masses depend strongly on the functional, and whose real carriers often hop as small polarons, while in our tests the holes' masses of nine semiconductors were 13% off HSE06's."}}, "run_times": {"this_property": ["r²SCAN+rVV10 single point with band energies, 3 runs (9 atoms, 4×4×4 k-mesh): from 15 s (bands at 1 k-point) to 24 s (bands at 37 k-points) on 4 vCPUs (Intel Xeon), summing to 55 s.", "r²SCAN+rVV10 single point with band energies, 3 runs (9 atoms, 4×4×4 k-mesh): from 13 s to 20 s (both of those: bands at 320 k-points) on 16 vCPUs, summing to 48 s.", "BoltzTraP2, band interpolation and Boltzmann transport (9 atoms, 5 bands, 188 irreducible k-points): 4 s on 4 vCPUs (AMD EPYC).", "Together these used 17 vCPU-minutes."]}}